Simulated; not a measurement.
{"formula": "Mg5Te4Se", "space_group": "P3m1", "property": "point defect", "of": {"defect": "Te vacancy", "site": ["Te", "1b", "1/3", "2/3", 0.8205]}, "method": {"name": "HSE06 supercell at one k-point, with the atoms held where r²SCAN+rVV10 left them after a search in PBEsol, and corrected for its size", "program": "VASP 6.6.1, with our DFT code for the band gap and the permittivities, and pydefect 0.10.1 for the correction", "known_error": "Seven anion vacancies' levels were 0.5 eV from measured ones on average."}, "notes": ["The remaining notes are on the crystal's structure and ground state.", "The gap in r²SCAN+rVV10 is typically 20 to 30% too narrow, by our tests.", "With spin–orbit coupling a gap in r²SCAN+rVV10 is usually too narrow, so it needn't be nearer the real one than the gap without."], "caution": "Some of these results are doubtful; see the notes after them.", "values": {"stable_charges": null, "transition_levels": null}, "structure": {"cell": {"a": 4.49, "c": 36.491}, "sites": [["Mg", "1a", 0, 0, 0], ["Mg", "1a", 0, 0, 0.1911], ["Mg", "1a", 0, 0, 0.3821], ["Mg", "1a", 0, 0, 0.5881], ["Mg", "1a", 0, 0, 0.794], ["Mg", "1b", "1/3", "2/3", 0.0878], ["Mg", "1b", "1/3", "2/3", 0.2788], ["Mg", "1b", "1/3", "2/3", 0.4851], ["Mg", "1b", "1/3", "2/3", 0.691], ["Mg", "1b", "1/3", "2/3", 0.897], ["Te", "1a", 0, 0, 0.1145], ["Te", "1a", 0, 0, 0.3056], ["Te", "1a", 0, 0, 0.5115], ["Te", "1a", 0, 0, 0.7175], ["Te", "1a", 0, 0, 0.9234], ["Te", "1b", "1/3", "2/3", 0.4085], ["Te", "1b", "1/3", "2/3", 0.6145], ["Te", "1b", "1/3", "2/3", 0.8205], ["Se", "1b", "1/3", "2/3", 0.0175], ["Se", "1b", "1/3", "2/3", 0.2086]], "relaxed_in": "r²SCAN+rVV10", "starting_structure": "a calculated one from the Alexandria database"}, "ground_state": {"method": "r²SCAN+rVV10", "program": "our DFT code", "energy_above_hull_meV_per_atom": 19, "magnetic_order": "none"}, "notes_on_the_results": {"notes": ["Charges from +2 to −2 were calculated, in a supercell of 80 atoms whose images lie 9.0 Å apart. There, at one mean-value k-point, away from Γ, VASP relaxed 16 defect structures with PBEsol, and then, with r²SCAN+rVV10, the best at each charge that the defect held. A relaxation stops, often at its first step in the second functional, once it is predicted to gain under 4 meV more in the first or 8 meV in the second, and that gain is counted. One that runs out of steps may have up to 50 meV left. The size correction (after Kumagai and Oba) uses a static permittivity taken as 7.1 to 7.6 by axis. In our DFT code's perturbation theory with r²SCAN a polar vibration is too near zero in frequency to fix the permittivity, and that vibration is taken as real and very soft. Of three sites it is on the one that is lowest at a charge of +2, by 0.23 and 0.45 eV in PBEsol. Its other charges were started only there, and on another site its levels may differ. Of the eight sites that Te has, only three were calculated.", "VASP then ran HSE06 on five of the defect's structures and on the perfect cell, with the atoms held. Those are the states that were stable in r²SCAN or might become so, and the hybrid hasn't tested any other charge. The valence-band top is the perfect cell's highest level, moved by r²SCAN's step from its k-point to the true top, and the gap of 2.7 eV is HSE06's by our DFT code. These values leave out spin–orbit coupling, which narrows the ground state's gap by 0.26 eV.", "Its levels in HSE06 aren't settled, since not every run finished soundly.", "Counting from the valence-band top, the study from r²SCAN+rVV10's energies, in the same gap, has (+2/0) at 1.58 eV.", "These further numbers aren't settled. By HSE06's own states, at +2, +1, 0 and −1, (+2/0) lies 0.94 eV below the conduction-band bottom."]}, "run_times": {"this_property": ["Our DFT code, r²SCAN single point, 2 runs (20 atoms): 13 s (25 k-points) and 37 s (81 k-points) on 4 vCPUs (AMD EPYC).", "Our DFT code, r²SCAN single point with band energies (20 atoms, 25 k-points, bands at 26 k-points): 18 s on 16 vCPUs (AMD EPYC).", "Our DFT code, r²SCAN single point with band energies, 2 runs (20 atoms): 23 s (25 k-points, bands at 6 k-points) and 27 s (49 k-points, bands at 4 k-points) on 4 vCPUs (AMD EPYC).", "Our DFT code, HSE06 single point (20 atoms, 25 k-points): 1.9 min on 16 vCPUs (AMD EPYC).", "Our DFT code, r²SCAN DFPT Γ-point phonons, permittivity and Born charges with their ground state (20 atoms, 36 k-points, further k-points of its own for the field's response): 3.6 min on 16 vCPUs (AMD EPYC).", "pydefect, finite-size charge corrections, 19 runs: 2 to 5 s each on 4 vCPUs (AMD EPYC), summing to 58 s.", "Its runs, timed or not, include those on the perfect crystal, and the semilocal search for the defect's structures."]}}